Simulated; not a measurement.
{"formula": "Pd2AgSb2", "space_group": "C2/m", "property": "relaxed structure and formation energy", "method": {"name": "r²SCAN", "program": "dft", "known_error": "On compounds other than oxides and halides in our tests, it missed measured formation enthalpies by 0.06 eV per atom and volumes by 1.6% on average. Its competing phases and elements may have used any of our builds. Put on one zero, their energies agreed within 0.13 meV per atom in nine of ten, but about one magnetic run in fifty ended in another state."}, "notes": ["DFT took every step of the relaxation. No distortion of lower symmetry was looked for, except any that an order of spins or orbitals brings, so the crystal may be unstable against one.", "The values with spin–orbit coupling rest on a further run, with no atom moved. All the others leave it out.", "The hull is built from a list of measured and predicted phases of these elements, in the same method. Most of those were relaxed by a learned potential and then loosely by DFT, which in a few left the potential's cell as it was.", "In our tests the cohesive energies of 22 transition metals missed by 0.4 eV per atom on average, and a compound carries its elements' errors in proportion.", "The states at the Fermi level are averaged over about 0.1 eV.", "The formation energy is relative to fcc Pd (ferromagnetic in r²SCAN, unlike the real metal; the moments lower that metal by about 10 meV per Pd atom), fcc Ag and rhombohedral Sb.", "Our list of phases has no other structure of this formula, so none was compared."], "caution": "Some of these results are doubtful; see the notes after them.", "structure": {"cell": {"a": 8.657, "b": 4.319, "c": 5.475, "beta": 95.09}, "sites": [["Pd", "4i", 0.3113, 0, 0.1917], ["Ag", "2a", 0, 0, 0], ["Sb", "4i", 0.364, 0, 0.6931]], "relaxed_in": "r²SCAN", "before_relaxation": {"source": "a calculated one from the Alexandria database", "space_group": "C2/m", "cell": {"a": 8.769, "b": 4.347, "c": 5.503, "beta": 95.43}, "sites": [["Pd", "4i", 0.3114, 0, 0.1886], ["Ag", "2a", 0, 0, 0], ["Sb", "4i", 0.3631, 0, 0.6912]]}}, "values": {"formation_energy_eV_per_atom": -0.247, "energy_above_hull_meV_per_atom": 96, "cohesive_energy_eV_per_atom": 3.48, "band_gap_eV": 0.0, "states_at_fermi_level_per_eV_per_atom": 0.34, "unenhanced_sommerfeld_coefficient_mJ_per_K2_per_mol_of_atoms": 0.79, "density_g_per_cm3": 9.19, "volume_Å3_per_atom": 20.39, "magnetic_order": "none", "formation_energy_with_spin_orbit_eV_per_atom": -0.241, "band_gap_with_spin_orbit_eV": 0.0, "states_at_fermi_level_with_spin_orbit_per_eV_per_atom": 0.34, "dimensions_of_bonding": 3, "is_polar": false, "nearest_neighbours_Å": {"Pd–Sb": 2.74, "Pd–Ag": 2.8}, "neighbours": {"Pd": "5 Sb (3 at 2.74, 1 at 2.81 and 1 at 2.83 Å), 3 Ag (1 at 2.80 and 2 at 2.96 Å) and 2 Pd at 3.13 Å", "Ag": "6 Pd (2 at 2.80 and 4 at 2.96 Å) and 4 Sb at 2.92 Å", "Sb": "5 Pd (3 at 2.74, 1 at 2.81 and 1 at 2.83 Å) and 2 Ag at 2.92 Å"}, "shortest_distances_of_other_pairs_Å": {"Sb–Sb": 3.3}, "lowest_mixture_of_other_formulas": [{"formula": "PdSb", "space_group": "P6_3/mmc", "share_of_atoms": 0.8, "formation_energy_eV_per_atom": -0.429, "structure_is_from": "the Materials Project"}, {"formula": "Ag", "share_of_atoms": 0.2}], "energy_above_that_mixture_meV_per_atom": 96}, "notes_on_the_results": {"notes": ["Started from a learned potential's guess instead, DFT relaxes the crystal into another form, which isn't clearly lower.", "No lower state came from starting with parallel spins."]}, "run_times": {"relaxation_and_ground_state": ["The learned potential PET-MAD, first guess at the structure, which DFT may not use (5 atoms): 15 s on 4 vCPUs (AMD EPYC).", "r²SCAN single point, 9 runs (5 atoms): from 5 s (320 k-points, light settings) to 29 s (972 k-points) on 4 vCPUs, summing to 2.4 min.", "r²SCAN relaxation, 4 runs (5 atoms): from 7 s (392 k-points, 5 steps) to 19 s (847 k-points, 9 steps) on 16 vCPUs (AMD EPYC), summing to 48 s.", "r²SCAN relaxation (5 atoms, 144 k-points, 4 steps): 18 s on 4 vCPUs (Intel Xeon).", "r²SCAN single point with band energies (5 atoms, 486 k-points, bands at 596 k-points): 16 s on 16 vCPUs (Intel Xeon).", "r²SCAN single point with density of states (5 atoms, 243 k-points, 1,944-point k-mesh for the density of states): 6 s on 16 vCPUs (AMD EPYC).", "r²SCAN+SOC single point with density of states (5 atoms, 243 k-points, 1,944-point k-mesh for the density of states): 46 s on 16 vCPUs (Intel Xeon).", "Together these used 43 vCPU-minutes."]}}